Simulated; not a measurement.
{"formula": "LaY3Co", "space_group": "C2/m", "property": "Bader charges", "method": {"name": "r²SCAN, with Bader's analysis of the density", "program": "our DFT code", "known_error": "In our tests on over 100 crystals, our DFT code's and VASP's mean charges of an element differed by 0.01 e in the median, and by about 0.3 e at most, in perchlorates, where our DFT code's match a calculation with all the electrons."}, "notes": ["A Bader charge is not an oxidation state: in a salt it's usually smaller, and in an alloy it also counts how the atoms share the space.", "Our own script averages the atoms' charges, and gives any maximum of the density on a bond between two like atoms of a non-metal or metalloid to those atoms.", "Electrons between the atoms, as in an electride, count as an atom's unless the density has a maximum there.", "The remaining notes are on the crystal's structure and ground state.", "r²SCAN puts the magnetic metals Cr, Fe and Co too low in energy beside many of their compounds, so one that has been made can seem unstable, most of all where that element is among its competing phases."], "caution": "The crystal's structure or ground state is in some doubt; see the notes after the results.", "values": {"mean_charges_e": {"La": 0.36, "Y": 0.7, "Co": -2.47}, "mean_basin_volumes_Å3": {"La": 33.1, "Y": 28.1, "Co": 31.0}}, "structure": {"cell": {"a": 11.608, "b": 8.499, "c": 8.315, "beta": 133.65}, "sites": [["La", "4i", 0.0329, 0, 0.3198], ["Y", "4i", 0.4534, 0, 0.7518], ["Y", "8j", 0.2487, 0.2959, 0.7928], ["Co", "4i", 0.2456, 0, 0.8911]], "relaxed_in": "r²SCAN", "starting_structure": "a calculated one from the Alexandria database"}, "ground_state": {"method": "r²SCAN", "program": "our DFT code", "energy_above_hull_meV_per_atom": 14, "magnetic_order": "ferromagnetic", "kind_of_order_is_decided_in_this_method": false}, "notes_on_the_results": {"notes": ["The remaining notes are on the crystal's structure and ground state.", "The magnetic order is undecided, since a rougher run with opposed spins, which are slight within the atomic spheres, ended near or below parallel spins and wasn't followed up. DFT often gives a metal weak moments that the real one lacks, so this one's may not be real."]}, "run_times": {"this_property": ["Our DFT code, r²SCAN single point with Bader charges (10 atoms, 288 k-points, spin-polarised): 72 s on 16 vCPUs (AMD EPYC)."]}}